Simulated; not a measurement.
{"formula": "CoRuZnGe", "space_group": "F-43m", "property": "magnetic moments under pressure", "method": {"name": "r²SCAN, from cells of slightly less and more volume with the shape and atoms relaxed, at 0 K", "program": "dft", "known_error": "In our tests of r²SCAN on three strongly magnetic metals, the net moment's fall with pressure was within 12% of the measured one in two of them, but three times too small in YFe₂, and in 29 crystals whose d ln m/d ln V was 1 or more, another meta-GGA found no magnetic order in half, and typically differed by a factor of two in the rest."}, "notes": ["The remaining notes are on the crystal's structure and ground state.", "r²SCAN puts the magnetic metals Cr, Fe and Co too low in energy beside many of their compounds, so one that has been made can seem unstable, most of all where that element is among its competing phases."], "caution": "The crystal's structure or ground state is in some doubt; see the notes after the results.", "values": {"log_moment_slope_with_log_volume": 4.71, "hydrostatic_bulk_modulus_GPa": 185}, "structure": {"cell": {"a": 5.86}, "sites": [["Co", "4a", 0, 0, 0], ["Ru", "4b", 0.5, 0.5, 0.5], ["Zn", "4c", 0.25, 0.25, 0.25], ["Ge", "4d", 0.75, 0.75, 0.75]], "relaxed_in": "r²SCAN", "starting_structure": "a calculated one from the Open Quantum Materials Database"}, "ground_state": {"method": "r²SCAN", "program": "dft", "energy_above_hull_meV_per_atom": 97, "magnetic_order": "antiferromagnetic"}, "notes_on_the_results": {"notes": ["With 2% less and more volume (steps of 0.02 in ln V), and the shape and atoms relaxed, in the same magnetic order, the pressure changes by +3.88 and −3.53 GPa, which is a bulk modulus of 185 GPa.", "The integral of the spin density's size, which is 0.31 μB per atom, changes by −10.02% when squeezed and by +8.82% when stretched, so d ln m/d ln V is 4.71.", "The remaining notes are on the crystal's structure and ground state.", "Only some starts reach its moments, and DFT often gives such a metal moments that the real one lacks, so this one's may not be real."]}, "run_times": {"this_property": ["r²SCAN relaxation in a fixed cell, 5 runs (8 atoms, 864 k-points, spin-polarised): from 13 s to 50 s (both of those: 2 steps) on 16 vCPUs, summing to 2.9 min."]}}